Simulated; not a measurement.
{"formula": "Nb4Rh5Zn", "space_group": "P4/mmm", "property": "electric field gradients and quadrupole couplings", "method": {"name": "r²SCAN", "program": "dft", "known_error": "In our tests on 74 crystals, 83 quadrupole couplings of various elements lay typically 10% from the measured ones, and within 25% four times in five, though small ones can be far off."}, "notes": ["The gradients are for atoms at rest. Vzz is the tensor's principal value of largest size. A coupling is the size of eQVzz/h, for the isotope's tabulated quadrupole moment Q (Stone, IAEA, INDC(NDS)-0833, 2021). A site's number counts its element's sites in the structure's order."], "caution": "Some of these results are doubtful; see the notes after them.", "values": {"sites": {"Nb1": {"Vzz_1e21_V_per_m2": -0.99, "asymmetry": 0.0, "Vzz_axis": "along c", "isotope": "93Nb", "quadrupole_coupling_size_MHz": 7.64, "highest_NQR_line_MHz": 1.27}, "Nb2": {"Vzz_1e21_V_per_m2": -0.82, "asymmetry": 0.0, "Vzz_axis": "along c", "isotope": "93Nb", "quadrupole_coupling_size_MHz": 6.31, "highest_NQR_line_MHz": 1.05}, "Rh1": {"Vzz_1e21_V_per_m2": 2.83, "asymmetry": 0.0}, "Rh2": {"Vzz_1e21_V_per_m2": 3.97, "asymmetry": 0.0}, "Rh3": {"Vzz_1e21_V_per_m2": 3.86, "asymmetry": 0.0}, "Zn": {"Vzz_1e21_V_per_m2": -0.36, "asymmetry": 0.0, "isotope": "67Zn", "quadrupole_coupling_size_MHz": 1.05, "highest_NQR_line_MHz": 0.315}}}, "structure": {"cell": {"a": 2.871, "c": 18.423}, "sites": [["Nb", "2g", 0, 0, 0.1036], ["Nb", "2g", 0, 0, 0.3115], ["Rh", "1c", 0.5, 0.5, 0], ["Rh", "2h", 0.5, 0.5, 0.2073], ["Rh", "2h", 0.5, 0.5, 0.4112], ["Zn", "1b", 0, 0, 0.5]], "relaxed_in": "r²SCAN", "starting_structure": "a calculated one from the Alexandria database"}, "ground_state": {"method": "r²SCAN", "program": "dft", "energy_above_hull_meV_per_atom": 44, "magnetic_order": "none"}, "notes_on_the_results": {"notes": ["At Nb1, a coarser mesh of k-points changes the gradient by 6%.", "By Löwdin's projections, Nb1's d orbitals hold 4.22 electrons, and dxy + dx²−y² − (dxz + dyz)/2 − dz² is +0.16, with z along the axis of Vzz; Nb2's d orbitals hold 4.20 electrons, and dxy + dx²−y² − (dxz + dyz)/2 − dz² is +0.19, with z along the axis of Vzz. These counts move charge from anions to cations, so they compare only between sites with like neighbours, and to about 0.03 electron. A positive imbalance makes Vzz more positive, but uneven p orbitals, which aren't counted, often outweigh it.", "At Rh1, Rh2, Rh3 and Zn, a coarser mesh of k-points may change the gradient by up to a quarter, or by 0.04 × 10²¹ V/m² where it is small."]}, "run_times": {"this_property": ["r²SCAN single point with electric field gradients, 2 runs (10 atoms): 16 s (1,296 k-points) and 25 s (2,646 k-points) on 16 vCPUs (AMD EPYC).", "r²SCAN single point (10 atoms, 576 k-points): 30 s on 4 vCPUs (AMD EPYC).", "Together these used 13 vCPU-minutes."]}}